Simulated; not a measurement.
{"material": "amorphous SiO₂/largely crystalline HfO₂ with an oxide layer of 75% Cs and 25% Ga", "family": "dipole layers between amorphous silica and largely crystalline hafnia", "design": {"dopant": "Ga", "codopant": "Cs", "share": 75}, "added_cations_1e14_per_cm2": {"Cs": 5.44, "Ga": 1.81}, "method": "Learned potentials made this structure. NEP89 quenched the two films, and PET-MAD relaxed them, and then, with every mass set to 25 u, melted the middle of the stack at 5000 K, held it at 3200 K for 4.5 ps, cooled it to 1400 K in 9 ps and then to 100 K, and relaxed it. r²SCAN at 500 eV (PAW, Γ point, dipole correction) then relaxed it for up to 12 steps, towards 0.12 eV/Å. Atoms tagged 0 stayed where the potentials put them, and those tagged 2 moved as one body. The undoped stacks' and crystalline oxides' values were calculated beforehand in the DFT code, with the same PAW files. A threshold shift is the vacuum step of a blank, which is the same stack with a layer of HfO₂, less this stack's.", "check_against_measurements": "This method missed its check: for six elements, differences between mean shifts were 0.32 V off, where 0.25 was allowed and predicting no change gives 0.44. That supports a large change's direction, and not its size. The other quantities are unchecked. No measured shift was compared for Cs. No measured shift was compared for Ga.", "limits": "There is no silicon channel, gate metal or fixed charge, and the layer was put at the interface by hand. The potentials have no explicit long-range electrostatics. PET-MAD's energies favour large dipoles more than r²SCAN's do, so it probably exaggerates differences between layers. The slab's free faces can set its gap. The melt's height is fixed by an assumed volume for each oxide, which the added thickness mostly repeats.", "note": "This is one small glass. Its step scatters from glass to glass by 0.6 to 1.2 V, depending on the layer, so only the mean of many is a prediction. A state's shares are as the DFT code divides it among the atoms, and another division would give other shares.", "zero_of_the_shifts": "The blank only adds HfO₂ to HfO₂, which should shift nothing, yet its vacuum step lies 0.26 ± 0.05 V from that of the stack with no layer, for an unknown cause. So the zero of these shifts is unsure by about that much, and those from the blank were mostly more negative than the measured ones.", "threshold_shift_of_all_cells_V": {"mean": -1.679, "standard_error": 0.126, "cells": 123, "mean_from_the_stack_with_no_layer": -1.419}, "r2SCAN": {"vacuum_step_hafnia_less_silica_eV": -0.854, "slab_gap_eV": 2.736, "highest_filled_state_shares": {"O": 0.94, "Si": 0.03, "Hf": 0.0, "Ga": 0.0, "Cs": 0.03}, "lowest_empty_state_shares": {"O": 0.41, "Si": 0.0, "Hf": 0.58, "Ga": 0.0, "Cs": 0.0}, "threshold_shift_V": -0.821, "largest_force_left_eV_per_angstrom": 0.111, "dopants": {"Cs": {"effective_coordination_number": 5.13, "oxygen_bond_angstrom": 3.049, "share_of_its_oxygens_on_Si": 0.57, "share_of_its_oxygens_on_Hf": 0.43}, "Ga": {"effective_coordination_number": 4.41, "oxygen_bond_angstrom": 1.908, "share_of_its_oxygens_on_Si": 0.11, "share_of_its_oxygens_on_Hf": 0.89}}, "Si_O_Si_bridges": 46, "oxygens_on_one_Si": 4, "O_O_bonds": 0}, "structure_from_the_learned_potentials": {"cell_angstrom": [10.5, 10.5, 30.0], "elements": "O O O Si O O O Si Si Si O O O O Si O O O O O O O O O O Si Si O O O Si Si O Si O O Si O O O Si Si Si O Si O O Si O O O O O O O O Si O Si O O Si Si O Si O Si Si O Si O O O Hf O O Hf O O Hf O O O Hf O O Hf Hf Hf O O Hf Hf O O O Hf Hf O O O O O O O Hf O Hf Hf Hf O O O O O O O Hf O O Hf O O Hf O Hf O O O Hf Hf O Hf O O O O O O O O Hf Hf O Ga O O Cs O Cs O Cs Cs Ga O O Cs Cs", "tags": "10011101101011011000001010011010111000100000101001110010001011000011011122122111111212222111221121222212211112121222111122112111111121211222212111111111111111", "positions_angstrom": [[6.807, 9.061, 12.204], [8.244, 7.063, 5.197], [1.873, 1.411, 7.016], [3.134, 3.746, 13.384], [2.916, 5.153, 12.543], [2.431, 6.362, 10.218], [1.326, 9.439, 7.285], [6.441, 6.321, 10.633], [9.915, 2.741, 9.636], [7.905, 9.722, 8.492], [6.873, 1.739, 12.276], [9.821, 8.393, 6.475], [6.046, 7.726, 9.983], [1.854, 2.75, 13.028], [4.308, 3.884, 6.405], [1.966, 0.436, 11.855], [5.641, 3.115, 10.312], [9.495, 9.501, 8.822], [7.973, 9.884, 5.281], [5.726, 4.216, 5.682], [7.394, 2.097, 5.549], [3.8, 10.243, 7.51], [9.961, 1.451, 12.603], [7.485, 3.846, 7.598], [7.3, 5.593, 9.479], [7.238, 3.66, 5.985], [0.405, 1.994, 6.765], [0.732, 2.514, 10.584], [8.555, 3.602, 12.993], [1.698, 5.361, 7.752], [6.026, 9.114, 10.802], [2.68, 9.256, 8.133], [3.189, 3.935, 10.293], [3.283, 10.47, 10.959], [8.664, 2.181, 10.496], [7.784, 0.582, 7.611], [1.443, 4.853, 6.221], [3.001, 4.612, 5.711], [4.605, 3.118, 12.894], [8.394, 4.509, 5.207], [8.338, 4.94, 8.456], [3.43, 1.327, 7.405], [1.965, 6.646, 8.691], [0.536, 7.417, 8.748], [7.808, 7.87, 12.875], [4.382, 4.26, 8.009], [9.548, 4.308, 9.37], [0.031, 8.687, 7.878], [7.431, 8.528, 7.453], [2.5, 9.893, 9.635], [4.324, 1.18, 11.305], [7.37, 7.69, 14.394], [0.649, 3.451, 6.128], [0.347, 5.81, 5.418], [6.896, 10.021, 9.74], [4.195, 2.248, 6.318], [9.213, 5.822, 5.733], [9.158, 5.789, 7.36], [5.429, 2.279, 11.717], [9.852, 1.128, 5.885], [4.99, 5.669, 10.989], [0.981, 1.747, 12.024], [8.248, 0.815, 6.057], [3.086, 7.684, 8.072], [8.273, 8.459, 6.038], [10.147, 2.132, 8.161], [3.417, 5.355, 11.02], [4.339, 3.325, 9.344], [3.798, 1.894, 8.878], [8.5, 2.296, 12.135], [4.423, 9.303, 11.157], [7.29, 6.489, 11.985], [9.225, 0.976, 22.528], [5.302, 9.812, 23.228], [9.799, 7.466, 18.656], [4.028, 2.67, 24.426], [5.501, 6.133, 22.916], [10.27, 2.394, 20.487], [6.965, 7.366, 18.954], [3.715, 4.057, 20.416], [1.666, 6.737, 20.949], [10.138, 9.753, 20.426], [7.721, 2.32, 20.449], [2.921, 7.695, 24.172], [1.777, 6.141, 17.199], [1.133, 4.346, 22.733], [5.395, 2.6, 22.886], [7.855, 0.933, 24.064], [0.464, 6.342, 22.716], [7.256, 4.52, 19.068], [2.486, 2.404, 20.648], [8.95, 4.048, 20.233], [2.681, 4.349, 24.035], [3.482, 9.65, 24.621], [9.069, 3.838, 22.301], [7.253, 7.012, 21.804], [0.063, 2.544, 22.993], [3.75, 0.787, 20.362], [6.1, 8.081, 23.717], [6.95, 5.92, 24.413], [3.887, 4.253, 22.39], [6.415, 4.318, 22.509], [5.064, 2.459, 20.787], [8.815, 9.454, 24.026], [1.227, 8.29, 23.263], [0.74, 6.114, 19.047], [2.03, 3.168, 17.195], [5.63, 5.848, 18.796], [8.6, 7.781, 20.171], [8.076, 7.554, 23.587], [4.875, 9.498, 20.826], [9.224, 2.603, 24.545], [7.702, 9.669, 19.744], [1.55, 2.679, 24.598], [1.651, 6.104, 24.477], [1.205, 0.687, 23.057], [2.268, 9.815, 20.863], [8.897, 0.868, 19.593], [9.548, 7.91, 22.11], [5.254, 0.736, 18.894], [10.312, 9.783, 22.464], [3.955, 7.723, 22.514], [4.385, 7.626, 19.109], [5.813, 9.199, 18.956], [6.239, 10.49, 24.803], [6.327, 2.512, 19.048], [1.939, 8.333, 18.72], [2.494, 0.781, 18.741], [4.789, 3.874, 18.645], [3.15, 8.057, 20.623], [1.275, 2.616, 18.969], [4.409, 5.908, 17.045], [7.987, 4.246, 23.911], [4.878, 5.771, 20.66], [6.518, 0.872, 22.499], [0.024, 0.852, 18.347], [5.014, 9.038, 17.15], [6.749, 2.685, 24.394], [9.38, 5.979, 23.923], [3.905, 0.874, 22.55], [4.106, 5.961, 24.435], [3.292, 7.801, 17.145], [2.78, 1.069, 24.196], [9.749, 5.862, 20.708], [1.165, 9.987, 19.196], [3.231, 4.131, 14.922], [2.517, 8.667, 15.707], [9.724, 2.902, 15.818], [9.337, 8.127, 12.638], [6.335, 5.106, 14.567], [10.238, 4.265, 18.648], [10.185, 8.099, 15.559], [3.116, 0.878, 15.799], [2.895, 4.704, 16.712], [7.787, 1.554, 18.019], [2.116, 4.59, 19.446], [10.375, 5.699, 11.97], [6.563, 10.262, 14.967]]}, "structure_after_r2SCAN": {"cell_angstrom": [10.5, 10.5, 30.0], "elements": "O O O Si O O O Si Si Si O O O O Si O O O O O O O O O O Si Si O O O Si Si O Si O O Si O O O Si Si Si O Si O O Si O O O O O O O O Si O Si O O Si Si O Si O Si Si O Si O O O Hf O O Hf O O Hf O O O Hf O O Hf Hf Hf O O Hf Hf O O O Hf Hf O O O O O O O Hf O Hf Hf Hf O O O O O O O Hf O O Hf O O Hf O Hf O O O Hf Hf O Hf O O O O O O O O Hf Hf O Ga O O Cs O Cs O Cs Cs Ga O O Cs Cs", "tags": "10011101101011011000001010011010111000100000101001110010001011000011011122122111111212222111221121222212211112121222111122112111111121211222212111111111111111", "positions_angstrom": [[6.736, 9.02, 12.199], [8.244, 7.063, 5.197], [1.873, 1.411, 7.016], [3.117, 3.621, 13.314], [2.91, 5.076, 12.548], [2.426, 6.339, 10.216], [1.326, 9.439, 7.285], [6.414, 6.296, 10.612], [9.898, 2.73, 9.625], [7.905, 9.722, 8.492], [6.862, 1.66, 12.222], [9.821, 8.393, 6.475], [6.017, 7.696, 9.958], [1.821, 2.67, 12.948], [4.308, 3.884, 6.405], [1.932, 0.35, 11.848], [5.649, 3.075, 10.28], [9.495, 9.501, 8.822], [7.973, 9.884, 5.281], [5.726, 4.216, 5.682], [7.394, 2.097, 5.549], [3.8, 10.243, 7.51], [9.922, 1.367, 12.543], [7.485, 3.846, 7.598], [7.284, 5.59, 9.457], [7.238, 3.66, 5.985], [0.405, 1.994, 6.765], [0.715, 2.458, 10.554], [8.541, 3.558, 12.889], [1.698, 5.361, 7.752], [5.996, 9.078, 10.782], [2.68, 9.256, 8.133], [3.179, 3.909, 10.281], [3.258, 10.424, 10.952], [8.64, 2.123, 10.434], [7.784, 0.582, 7.611], [1.443, 4.853, 6.221], [3.001, 4.612, 5.711], [4.602, 3.057, 12.82], [8.394, 4.509, 5.207], [8.338, 4.94, 8.456], [3.43, 1.327, 7.405], [1.965, 6.646, 8.691], [0.536, 7.417, 8.748], [7.732, 7.835, 12.881], [4.382, 4.26, 8.009], [9.536, 4.302, 9.382], [0.031, 8.687, 7.878], [7.431, 8.528, 7.453], [2.473, 9.896, 9.619], [4.304, 1.131, 11.27], [7.246, 7.604, 14.376], [0.649, 3.451, 6.128], [0.347, 5.81, 5.418], [6.887, 9.99, 9.737], [4.195, 2.248, 6.318], [9.213, 5.822, 5.733], [9.158, 5.789, 7.36], [5.429, 2.217, 11.667], [9.852, 1.128, 5.885], [4.972, 5.63, 10.975], [0.942, 1.666, 11.974], [8.248, 0.815, 6.057], [3.086, 7.684, 8.072], [8.273, 8.459, 6.038], [10.147, 2.132, 8.161], [3.399, 5.321, 11.025], [4.34, 3.321, 9.338], [3.798, 1.894, 8.878], [8.477, 2.227, 12.069], [4.388, 9.253, 11.12], [7.264, 6.465, 11.958], [8.955, 0.499, 22.287], [5.031, 9.335, 22.988], [9.54, 6.976, 18.423], [3.757, 2.193, 24.186], [5.23, 5.656, 22.675], [10.006, 1.92, 20.23], [6.72, 6.905, 18.718], [3.457, 3.591, 20.183], [1.4, 6.276, 20.702], [9.878, 9.288, 20.186], [7.458, 1.829, 20.196], [2.651, 7.218, 23.932], [1.569, 5.673, 17.031], [0.863, 3.869, 22.493], [5.124, 2.122, 22.645], [7.584, 0.456, 23.824], [0.193, 5.865, 22.475], [6.99, 4.047, 18.865], [2.23, 1.933, 20.406], [8.685, 3.574, 19.999], [2.41, 3.872, 23.795], [3.212, 9.173, 24.381], [8.799, 3.354, 22.06], [6.981, 6.536, 21.56], [-0.208, 2.067, 22.752], [3.49, 0.326, 20.126], [5.83, 7.604, 23.477], [6.679, 5.443, 24.173], [3.617, 3.776, 22.15], [6.145, 3.841, 22.268], [4.803, 2.002, 20.544], [8.545, 8.977, 23.786], [0.956, 7.813, 23.023], [0.483, 5.628, 18.819], [1.795, 2.716, 16.969], [5.39, 5.404, 18.598], [8.351, 7.306, 19.933], [7.806, 7.077, 23.347], [4.606, 9.038, 20.61], [8.953, 2.126, 24.305], [7.461, 9.201, 19.47], [1.28, 2.202, 24.358], [1.381, 5.627, 24.236], [0.935, 0.21, 22.817], [2.002, 9.366, 20.628], [8.635, 0.399, 19.326], [9.276, 7.439, 21.871], [5.001, 0.272, 18.676], [10.042, 9.306, 22.224], [3.684, 7.246, 22.274], [4.134, 7.169, 18.906], [5.558, 8.734, 18.747], [5.968, 10.013, 24.563], [6.064, 2.052, 18.81], [1.695, 7.909, 18.473], [2.236, 0.323, 18.502], [4.505, 3.416, 18.385], [2.88, 7.605, 20.395], [1.025, 2.14, 18.737], [4.214, 5.51, 16.872], [7.717, 3.769, 23.671], [4.618, 5.291, 20.439], [6.248, 0.394, 22.259], [-0.237, 0.37, 18.085], [4.768, 8.603, 16.947], [6.478, 2.208, 24.154], [9.109, 5.502, 23.683], [3.634, 0.396, 22.31], [3.836, 5.484, 24.194], [3.06, 7.362, 16.918], [2.51, 0.592, 23.956], [9.485, 5.383, 20.482], [0.905, 9.534, 18.962], [3.22, 3.837, 14.87], [2.328, 8.168, 15.428], [9.597, 2.738, 15.601], [9.256, 8.136, 12.683], [6.275, 5.028, 14.533], [9.964, 3.799, 18.409], [9.983, 8.104, 15.57], [2.891, 0.422, 15.544], [2.733, 4.252, 16.622], [7.517, 1.106, 17.756], [1.84, 4.104, 19.233], [10.383, 5.755, 12.03], [6.484, 10.151, 15.063]]}, "run_times": ["melt and quench of 2 cells with the learned potential PET-MAD, 64 runs (158 atoms): 3,193 to 6,081 s each on 4 vCPUs (AMD EPYC).", "r²SCAN relaxation, 125 runs (158 atoms): 126 to 1,366 s each on 16 vCPUs (AMD EPYC, Intel Xeon).", "HSE06 single point, 4 runs (158 atoms): 643 to 978 s each on 16 vCPUs (AMD EPYC, Intel Xeon)."]}